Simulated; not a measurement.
{"formula": "LaZn11Ge", "space_group": "C2/m", "property": "orbital make-up of the electronic states", "method": {"name": "r²SCAN, with Löwdin's projections of the states", "program": "our DFT code", "known_error": "In our tests on 61 crystals, our DFT code and VASP agreed within 0.05 eV on a centre and 1 point on a share nine times in ten, but another choice of orbitals often changes a share by 10 to 60% of itself, and typically moves a centre by 0.1 eV, or by 0.3 for an early metal's d and 0.7 for a metal's p."}, "notes": ["Our DFT code projects the states on free atoms' orbitals, made orthogonal by Löwdin's method, and our own script averages over energy, so counts and shares are approximate.", "A shell's centre is the mean energy of the middle 80% of its filled states, over all its element's atoms, and its marks are the means around their 10% and 90% points. Its count includes its share of the bonds, so a formally empty shell has one too.", "In our tests against measurement (in arXiv:1505.05245 and arXiv:2007.11150), r²SCAN put the d states of Zn and Cd 1.6 to 3.2 eV too high.", "Energies are from the Fermi level, and states are counted down to −12 eV, or −17 for La 5d, Zn 3d, Ge 4s and Ge 4p. A shell may have gaps between its marks, so its centre is a mean and needn't be a level. Weight in a distant band can pull a mark far out, and the centre too.", "Densities of states are of both spins, and are converged to about 5%, except beside narrow peaks and in dips. Those at the Fermi level are averaged over about 0.1 eV, so beside a steep edge they take in its tail.", "The d shell of La is wide enough to take in part of the neighbours' states, so its weight in the filled states and at the Fermi level can be too high.", "The f shell of La is empty in the free atom, so its count is mixed in from other states, and its weight in the filled states and at the Fermi level depends much on the projection."], "caution": "Some of these results are doubtful; see the notes after them.", "structure": {"cell": {"a": 5.346, "b": 12.625, "c": 6.743, "beta": 112.61}, "sites": [["La", "2a", 0, 0, 0], ["Zn", "2d", 0, 0.5, 0.5], ["Zn", "4e", 0.25, 0.25, 0], ["Zn", "8j", 0.1031, 0.3872, 0.2196], ["Zn", "8j", 0.2085, 0.1819, 0.3565], ["Ge", "2c", 0, 0, 0.5]], "relaxed_in": "r²SCAN", "starting_structure": "a calculated one from the Alexandria database"}, "values": {"filled_shells": {"La 5d": {"electrons_per_atom": 3.3, "centre_eV": -2.42, "lower_mark_eV": -7.1, "upper_mark_eV": -0.5}, "La 4f": {"electrons_per_atom": 0.2, "centre_eV": -1.68, "lower_mark_eV": -6.3, "upper_mark_eV": -0.1}, "Zn 3d": {"electrons_per_atom": 10.0, "centre_eV": -7.85, "lower_mark_eV": -8.5, "upper_mark_eV": -7.3}, "Ge 4s": {"electrons_per_atom": 1.7, "centre_eV": -8.95, "lower_mark_eV": -11.2, "upper_mark_eV": -3.2}, "Ge 4p": {"electrons_per_atom": 3.8, "centre_eV": -3.89, "lower_mark_eV": -8.0, "upper_mark_eV": -1.1}}, "states_at_the_fermi_level_per_eV_per_atom": 0.28, "mean_states_per_eV_per_atom_in_ranges_from_the_fermi_level": {"−1.5 to 0 eV": 0.3, "−0.3 to 0 eV": 0.28, "0 to 0.3 eV": 0.24, "0 to 1.5 eV": 0.31}, "shares_at_the_fermi_level_percent": {"La 5d": 18, "Ge 4p": 8, "La 4f": 4, "Zn 3d": 2, "Ge 4s": 2, "the rest": 66}, "states_at_the_fermi_level_per_eV_per_atom_of_its_element": {"La 5d": 0.63, "La 4f": 0.14, "Zn 3d": 0.008, "Ge 4s": 0.058, "Ge 4p": 0.29}}, "ground_state": {"method": "r²SCAN", "program": "our DFT code", "energy_above_hull_meV_per_atom": 96, "magnetic_order": "none"}, "notes_on_the_results": {"notes": ["Within 1.5 eV of the Fermi level the density of states, per eV and atom and averaged over about 0.1 eV, is highest (0.44) at the upper end of that range. Within 1.5 eV of the Fermi level it is lowest (0.20) at −0.45 eV.", "The rest of the states lies in shells that aren't named, such as most elements' outer s, or in no orbital, as between the atoms. At the Fermi level it is so large that the named shells are a poor description. Most metals' empty p shells aren't projected on, so their neighbours' counts and shares take in part of that weight."]}, "run_times": {"this_property": ["Our DFT code, r²SCAN single point with density of states (13 atoms, 384 k-points, 2,156-point k-mesh for the density of states): 72 s on 16 vCPUs (AMD EPYC)."]}}